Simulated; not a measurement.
{"formula": "Pd3InSb8", "space_group": "R-3", "property": "orbital make-up of the electronic states", "method": {"name": "r²SCAN+rVV10, with Löwdin's projections of the states", "program": "our DFT code", "known_error": "In our tests on 61 crystals, our DFT code and VASP agreed within 0.05 eV on a centre and 1 point on a share nine times in ten, but another choice of orbitals often changes a share by 10 to 60% of itself, and typically moves a centre by 0.1 eV, or by 0.3 for an early metal's d and 0.7 for a metal's p."}, "notes": ["Our DFT code projects the states on free atoms' orbitals, made orthogonal by Löwdin's method, and our own script averages over energy, so counts and shares are approximate.", "A shell's centre is the mean energy of the middle 80% of its filled states, over all its element's atoms, and its marks are the means around their 10% and 90% points. Its count includes its share of the bonds, so a formally empty shell has one too.", "Energies are from the Fermi level, and states are counted down to −12 eV, or −17 for In 5s, In 5p, Sb 5s and Sb 5p. A shell may have gaps between its marks, so its centre is a mean and needn't be a level. Weight in a distant band can pull a mark far out, and the centre too.", "Densities of states are of both spins, and are converged to about 5%, except beside narrow peaks and in dips. Those at the Fermi level are averaged over about 0.1 eV, so beside a steep edge they take in its tail.", "The rest of the states lies in shells that aren't named, such as most elements' outer s, or in no orbital, as between the atoms. Most metals' empty p shells aren't projected on, so their neighbours' counts and shares take in part of that weight.", "These states are calculated without spin–orbit coupling, which would split In 5p and Sb 5p."], "structure": {"cell": {"a": 9.364, "c": 11.553}, "sites": [["Pd", "9d", 0.5, 0, 0.5], ["In", "3b", 0, 0, 0.5], ["Sb", "6c", 0, 0, 0.1258], ["Sb", "18f", 0.0012, 0.2676, 0.6337]], "relaxed_in": "r²SCAN+rVV10", "starting_structure": "a calculated one, made by putting other elements into a structure from the Materials Project or the Crystallography Open Database and relaxing it with the learned potential PET-OMat"}, "values": {"filled_shells": {"Pd 4d": {"electrons_per_atom": 9.2, "centre_eV": -3.88, "lower_mark_eV": -5.3, "upper_mark_eV": -2.5}, "In 5s": {"electrons_per_atom": 1.2, "centre_eV": -6.03, "lower_mark_eV": -10.5, "upper_mark_eV": -2.6}, "In 5p": {"electrons_per_atom": 2.1, "centre_eV": null, "lower_mark_eV": null, "upper_mark_eV": -0.9}, "Sb 5s": {"electrons_per_atom": 1.7, "centre_eV": -9.22, "lower_mark_eV": -11.3, "upper_mark_eV": -3.8}, "Sb 5p": {"electrons_per_atom": 3.2, "centre_eV": -3.04, "lower_mark_eV": -6.6, "upper_mark_eV": -0.6}}, "states_at_the_fermi_level_per_eV_per_atom": 0.47, "mean_states_per_eV_per_atom_in_ranges_from_the_fermi_level": {"−1.5 to 0 eV": 0.52, "−0.3 to 0 eV": 0.52, "0 to 0.3 eV": 0.49, "0 to 1.5 eV": 0.38}, "shares_at_the_fermi_level_percent": {"Sb 5p": 74, "Pd 4d": 11, "Sb 5s": 8, "In 5p": 2, "In 5s": 1, "the rest": 4}, "states_at_the_fermi_level_per_eV_per_atom_of_its_element": {"Pd 4d": 0.2, "In 5s": 0.043, "In 5p": 0.13, "Sb 5s": 0.06, "Sb 5p": 0.52}}, "ground_state": {"method": "r²SCAN+rVV10", "program": "our DFT code", "energy_above_hull_meV_per_atom": 57, "magnetic_order": "none"}, "notes_on_the_results": {"notes": ["Part of In 5p lies far down, among the s bands, which pull its lower mark down to −10.8 eV, and can pull its centre too, which comes out at −4.45 eV, so neither is given as a value.", "Within 1.5 eV of the Fermi level the density of states, per eV and atom and averaged over about 0.1 eV, is highest (0.73) at −1.10 eV. Within 1.5 eV of the Fermi level it is lowest (0.19) at +0.75 eV."]}, "run_times": {"this_property": ["Our DFT code, r²SCAN+rVV10 single point with density of states (12 atoms, 6×6×6 k-mesh, 10×10×10 k-mesh for the density of states): 32 s on 16 vCPUs (AMD EPYC)."]}}